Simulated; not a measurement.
{"formula": "Pd3Pt", "space_group": "Pmm2", "property": "relaxed structure and formation energy", "method": {"name": "r²SCAN", "program": "dft", "known_error": "On alloys and other crystals with few anions or none in our tests, it missed measured formation enthalpies by 0.05 eV per atom and volumes by 1.5% on average. Its competing phases and elements may have used any of our builds. Put on one zero, their energies agreed within 0.13 meV per atom in nine of ten, but about one magnetic run in fifty ended in another state."}, "notes": ["A learned potential took the relaxation's first steps, and DFT finished it. No distortion of lower symmetry was looked for, except any that an order of spins or orbitals brings, so the crystal may be unstable against one.", "The values with spin–orbit coupling rest on a further run, with no atom moved and the spins started along c. All the others leave it out.", "The hull is built from a list of measured and predicted phases of these elements, in the same method. Most of those were relaxed by a learned potential and then loosely by DFT, which in a few left the potential's cell as it was.", "In our tests the cohesive energies of 22 transition metals missed by 0.4 eV per atom on average, and a compound carries its elements' errors in proportion.", "The states at the Fermi level are averaged over about 0.1 eV.", "A label such as Pd1 counts that element's sites, in the structure's order.", "The formation energy is relative to fcc Pd (ferromagnetic in r²SCAN, unlike the real metal; the moments lower that metal by about 10 meV per Pd atom) and fcc Pt.", "The magnetic orders were compared without spin–orbit coupling, which is strong on Pt, and can change which is lowest."], "caution": "Some of these results are doubtful; see the notes after them.", "values": {"formation_energy_eV_per_atom": 0.016, "energy_above_hull_meV_per_atom": 42, "cohesive_energy_eV_per_atom": 4.48, "band_gap_eV": 0.0, "states_at_fermi_level_per_eV_per_atom": 1.45, "unenhanced_sommerfeld_coefficient_mJ_per_K2_per_mol_of_atoms": 3.42, "density_g_per_cm3": 14.14, "volume_Å3_per_atom": 15.1, "magnetic_order": "ferromagnetic", "kind_of_order_is_decided_in_this_method": true, "net_moment_μB_per_formula_unit": 1.63, "formation_energy_with_spin_orbit_eV_per_atom": 0.01, "band_gap_with_spin_orbit_eV": 0.0, "states_at_fermi_level_with_spin_orbit_per_eV_per_atom": 1.59, "dimensions_of_bonding": 3, "is_polar": true, "nearest_neighbours_Å": {"Pd–Pd": 2.74, "Pt–Pt": 2.75}, "neighbours": {"Pd1": "8 Pd at 2.74 to 2.81 Å and 4 Pt at 2.80 Å [anticuboctahedron]", "Pd2": "8 Pd (2 at 2.75, 4 at 2.80 and 2 at 2.81 Å) and 4 Pt at 2.75 Å [anticuboctahedron]", "Pd3": "10 Pd at 2.74 to 2.80 Å and 2 Pt at 2.80 Å [anticuboctahedron]", "Pt": "2 Pt at 2.75 Å and 10 Pd (4 at 2.75 and 6 at 2.80 Å) [anticuboctahedron]"}, "lowest_mixture_of_other_formulas": [{"formula": "Pd7Pt", "space_group": "Fm-3m", "share_of_atoms": 0.5, "formation_energy_eV_per_atom": -0.015, "structure_is_from": "Alexandria"}, {"formula": "Pd5Pt3", "space_group": "R-3m", "share_of_atoms": 0.5, "formation_energy_eV_per_atom": -0.035, "structure_is_from": "Alexandria"}], "energy_above_that_mixture_meV_per_atom": 41}, "structure": {"cell": {"a": 2.745, "b": 4.614, "c": 4.768}, "sites": [["Pd", "1a", 0, 0, 0], ["Pd", "1b", 0, 0.5, 0.3353], ["Pd", "1c", 0.5, 0, 0.5027], ["Pt", "1d", 0.5, 0.5, 0.8357]], "relaxed_in": "r²SCAN", "before_relaxation": {"source": "a calculated one from the Alexandria database", "space_group": "Pmm2", "cell": {"a": 2.767, "b": 4.647, "c": 4.82}, "sites": [["Pd", "1a", 0, 0, 0], ["Pd", "1b", 0, 0.5, 0.3322], ["Pd", "1c", 0.5, 0, 0.5027], ["Pt", "1d", 0.5, 0.5, 0.8322]]}}, "notes_on_the_results": {"notes": ["The crystal lies 42 meV per atom above another structure of this formula, one built by analogy with a form of LiPd₃, in space group Cmmm. That structure has a formation energy of −0.026 eV per atom and 15.0 Å³ per atom, and is listed with 4 atoms in its primitive cell. On its own mesh of k-points, that structure's gap is zero in r²SCAN.", "DFT often gives a metal weak moments that the real one lacks, so this one's may not be real."]}, "run_times": {"relaxation_and_ground_state": ["The learned potential PET-MAD, first guess at the structure, which DFT may not use (4 atoms): 11 s on 4 vCPUs (AMD EPYC).", "r²SCAN single point, 18 runs: from 13 s (4 atoms, 160 k-points, spin-polarised) to 44 s (8 atoms, 336 k-points, spin-polarised, light settings) on 4 vCPUs (Intel Xeon), summing to 9.2 min.", "r²SCAN single point, 17 runs (8 atoms, spin-polarised, light settings): from 9 s (360 k-points) to 26 s (336 k-points) on 16 vCPUs (Intel Xeon), summing to 4.6 min.", "r²SCAN relaxation, 3 runs (4 atoms): from 13 s (600 k-points, spin-polarised, 5 steps) to 69 s (3,400 k-points, spin-polarised, 5 steps) on 16 vCPUs (Intel Xeon), summing to 2.1 min.", "r²SCAN relaxation (4 atoms, 600 k-points, 6 steps): 23 s on 4 vCPUs (Intel Xeon).", "r²SCAN single point with band energies (4 atoms, 3,400 k-points, bands at 568 k-points, spin-polarised): 39 s on 16 vCPUs (Intel Xeon).", "r²SCAN single point with density of states (4 atoms, 2,592 k-points, spin-polarised): 33 s on 16 vCPUs (Intel Xeon).", "r²SCAN+SOC single point with density of states (4 atoms, 2,592 k-points): 85 s on 16 vCPUs (Intel Xeon).", "Together these used 3.1 vCPU-hours."]}}